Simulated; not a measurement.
{"formula": "Y5Ag3", "space_group": "P4/mmm", "property": "relaxed structure and formation energy", "method": {"name": "r²SCAN", "program": "dft", "known_error": "On alloys and other crystals with few anions or none in our tests, it missed measured formation enthalpies by 0.05 eV per atom and volumes by 1.5% on average. Its competing phases and elements may have used any of our builds. Put on one zero, their energies agreed within 0.13 meV per atom in nine of ten, but about one magnetic run in fifty ended in another state."}, "notes": ["A learned potential took the relaxation's first steps, and DFT finished it. No distortion of lower symmetry was looked for, except any that an order of spins or orbitals brings, so the crystal may be unstable against one.", "The hull is built from a list of measured and predicted phases of these elements, in the same method. Most of those were relaxed by a learned potential and then loosely by DFT, which in a few left the potential's cell as it was.", "In our tests the cohesive energies of 22 transition metals missed by 0.4 eV per atom on average, and a compound carries its elements' errors in proportion.", "The states at the Fermi level are averaged over about 0.1 eV.", "A label such as Y1 counts that element's sites, in the structure's order.", "The formation energy is relative to hcp Y (ferromagnetic in r²SCAN, unlike the real metal; the moments lower that metal by about 40 meV per Y atom) and fcc Ag.", "Our list of phases has no other structure of this formula, so none was compared.", "r²SCAN can give a metal moments that are too large, or that the real one lacks, and can choose the wrong order."], "caution": "Some of these results are doubtful; see the notes after them.", "values": {"formation_energy_eV_per_atom": -0.227, "energy_above_hull_meV_per_atom": 20, "cohesive_energy_eV_per_atom": 3.88, "band_gap_eV": 0.0, "states_at_fermi_level_per_eV_per_atom": 0.62, "unenhanced_sommerfeld_coefficient_mJ_per_K2_per_mol_of_atoms": 1.46, "density_g_per_cm3": 6.06, "volume_Å3_per_atom": 26.3, "magnetic_order": "antiferromagnetic", "kind_of_order_is_decided_in_this_method": false, "net_moment_μB_per_formula_unit": 0.0, "dimensions_of_bonding": 3, "is_polar": false, "nearest_neighbours_Å": {"Y–Ag": 3.12}, "neighbours": {"Y1": "8 Ag at 3.16 Å and 6 Y (2 at 3.62 and 4 at 3.63 Å)", "Y2": "4 Ag at 3.12 Å and 9 Y (5 at 3.62 and 4 at 3.63 Å)", "Y3": "4 Ag at 3.14 Å and 9 Y (5 at 3.62 and 4 at 3.63 Å)", "Ag1": "8 Y at 3.14 Å and 4 Ag at 3.63 Å", "Ag2": "8 Y (4 at 3.12 and 4 at 3.16 Å) and 5 Ag (4 at 3.63 and 1 at 3.69 Å)"}, "lowest_mixture_of_other_formulas": [{"formula": "Y2Ag", "space_group": "Pnma", "share_of_atoms": 0.75, "formation_energy_eV_per_atom": -0.221, "structure_is_by_analogy": true}, {"formula": "YAg", "space_group": "Pm-3m", "share_of_atoms": 0.25, "formation_energy_eV_per_atom": -0.323, "structure_is_from": "the Materials Project"}], "energy_above_that_mixture_meV_per_atom": 20}, "structure": {"cell": {"a": 3.631, "c": 15.963}, "sites": [["Y", "1a", 0, 0, 0], ["Y", "2g", 0, 0, 0.2265], ["Y", "2h", 0.5, 0.5, 0.3865], ["Ag", "1b", 0, 0, 0.5], ["Ag", "2h", 0.5, 0.5, 0.1156]], "relaxed_in": "r²SCAN", "before_relaxation": {"source": "a calculated one from the Alexandria database", "space_group": "P4/mmm", "cell": {"a": 3.617, "c": 16.238}, "sites": [["Y", "1a", 0, 0, 0], ["Y", "2g", 0, 0, 0.2271], ["Y", "2h", 0.5, 0.5, 0.3856], ["Ag", "1b", 0, 0, 0.5], ["Ag", "2h", 0.5, 0.5, 0.1131]]}}, "notes_on_the_results": {"notes": ["The relaxed crystal is itself among the listed phases, one from Alexandria.", "The magnetic order is undecided, since the lowest states are too close to rank with confidence."]}, "run_times": {"relaxation_and_ground_state": ["The learned potential PET-MAD, first guess at the structure, which DFT may not use (8 atoms): 14 s on 4 vCPUs (AMD EPYC).", "r²SCAN single point, 17 runs: from 8 s (8 atoms, 196 k-points, light settings) to 64 s (16 atoms, 100 k-points, spin-polarised, light settings) on 4 vCPUs (AMD EPYC), summing to 8.0 min.", "r²SCAN single point, 7 runs (16 atoms, spin-polarised): from 16 s (100 k-points, light settings) to 84 s (128 k-points, light settings) on 16 vCPUs (AMD EPYC), summing to 4.1 min.", "r²SCAN relaxation (8 atoms, 256 k-points, spin-polarised, 4 steps): 17 s on 16 vCPUs (AMD EPYC).", "r²SCAN single point with band energies (16 atoms, 196 k-points, bands at 96 k-points, spin-polarised): 45 s on 16 vCPUs (AMD EPYC).", "Together these used 1.9 vCPU-hours."]}}